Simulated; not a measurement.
{"formula": "Ag3Co2Br8", "space_group": "C2/m", "property": "magnetic ground state among collinear orders", "method": {"name": "r²SCAN+U+rVV10 (U = 2.3 eV on Co)", "program": "dft", "known_error": "On oxides and halides with a U in our tests, it told rightly whether a magnet has a net moment or is an antiferromagnet in 158 of 184, missed measured ordered moments by 0.3 μB on average, and gave an order to 10 of 11 that really have none. Its competing phases and elements may have used any of our builds. Put on one zero, their energies agreed within 0.13 meV per atom in nine of ten, but about one magnetic run in fifty ended in another state."}, "notes": ["The moments are spins alone, and a site's is that within a sphere whose radius is about 0.4 of its atom's shortest bond.", "A label such as Ag2 counts that element's sites, in the structure's order.", "The polarisation is averaged over about 0.1 eV.", "Moments that are too large can reverse the polarisation's sign, as they do in iron."], "caution": "Some of these results are doubtful; see the notes after them.", "structure": {"cell": {"a": 13.227, "b": 8.063, "c": 6.823, "beta": 108.03}, "sites": [["Ag", "2a", 0, 0, 0], ["Ag", "4h", 0, 0.278, 0.5], ["Co", "4i", 0.3173, 0, 0.8674], ["Br", "4i", 0.1235, 0, 0.7374], ["Br", "4i", 0.3578, 0, 0.2355], ["Br", "8j", 0.1246, 0.2508, 0.2597]], "relaxed_in": "r²SCAN+U+rVV10 (U = 2.3 eV on Co)", "starting_structure": "a calculated one from the Alexandria database"}, "values": {"magnetic_order": "ferromagnetic", "kind_of_order_is_decided_in_this_method": true, "net_moment_μB_per_formula_unit": 5.16, "magnetisation_T": 0.17, "site_moments_μB": {"Ag2": -0.1, "Co": 2.57}, "spin_polarisation_at_fermi_level_percent": 53, "list_of_orders": [{"order": "parallel spins", "energy_meV_per_magnetic_atom": 0}, {"order": "spins opposed in none of the Co–Co pairs at 4.61 Å, none at 4.97 Å and all at 6.25 Å", "energy_meV_per_magnetic_atom": 5.1}, {"order": "spins opposed in none of the Co–Co pairs at 4.61 Å, all at 4.97 Å and all at 6.25 Å", "energy_meV_per_magnetic_atom": 7.0}, {"order": "spins opposed in all of the Co–Co pairs at 4.61 Å, all at 4.97 Å and all at 6.25 Å", "energy_meV_per_magnetic_atom": 7.7}]}, "ground_state": {"method": "r²SCAN+U+rVV10", "program": "dft", "energy_above_hull_meV_per_atom": 57}, "notes_on_the_results": {"notes": ["By their coarse meshes of k-points, the list's energies can be several meV off.", "This is the lowest state found from 14 collinear starts. The list's distances and energies, per Co, are from rougher runs with fewer k-points, on the structure relaxed from parallel spins. With the full k-points, and relaxed only where that promised a gain, the best other state lies 6.9 meV per Co higher. The list leaves out further states, from +8.2 up.", "The electrons with a U may settle in several states, and this is the lowest that a search found in this cell.", "It isn't a half-metal: the minority spin has a gap of 2.04 eV, but the Fermi level lies 0.10 eV below it.", "The crystal comes out as a metal with its U, which suits insulators: a U favours moments, and an order of charges or orbitals that would open a gap can be missed."]}}